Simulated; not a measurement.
{"formula": "K2NpPuS4", "space_group": "P2/m", "property": "magnetic ground state among collinear orders", "method": {"name": "r²SCAN+rVV10", "program": "dft", "known_error": "On compounds of Ce, Yb and the actinides in our tests, it told rightly whether a magnet has a net moment or is an antiferromagnet in 29 of 41, and gave moments to 30 of 43 that have no magnetic order."}, "notes": ["The moments are spins alone, and a site's is that within a sphere whose radius is about 0.4 of its atom's shortest bond.", "A label such as S1 counts that element's sites, in the structure's order.", "The values with spin–orbit coupling rest on a further run, with no atom moved and the spins started along c. All the others leave it out. A small change in an actinide's spin doesn't show that the coupling matters little.", "A partly filled 5f shell has several states in r²SCAN, and a calculation can end in one that is up to 0.1 eV per atom above the lowest, with another gap and another ranking of the magnetic orders.", "The moments on neptunium and plutonium are the spins alone, without the orbital moment, which opposes the spin and is usually as large or larger. The real moments on neptunium and plutonium, and their order, may be quite different, or they may vanish. With five 5f electrons plutonium's real moment is about 1 μB at most, and with six it is zero, so a larger spin here doesn't mean a larger real moment.", "r²SCAN puts the filled 5f levels of neptunium and plutonium too high and the empty ones too low, so the real gap may be much wider than r²SCAN's."], "caution": "Some of these results are doubtful; see the notes after them.", "structure": {"cell": {"a": 7.148, "b": 4.157, "c": 7.628, "beta": 108.3}, "sites": [["K", "1a", 0, 0, 0], ["K", "1e", 0.5, 0.5, 0], ["Np", "1f", 0, 0.5, 0.5], ["Pu", "1g", 0.5, 0, 0.5], ["S", "2m", 0.2362, 0, 0.7073], ["S", "2n", 0.2647, 0.5, 0.2934]], "relaxed_in": "r²SCAN+rVV10", "starting_structure": "a calculated one from the Alexandria database"}, "values": {"magnetic_order": "ferromagnetic", "kind_of_order_is_decided_in_this_method": false, "net_moment_μB_per_formula_unit": 9.0, "magnetisation_T": 0.49, "site_moments_μB": {"Np": 3.63, "Pu": 4.77, "S1": -0.04, "S2": -0.06}, "with_spin_orbit": {"sizes_of_spin_moments_μB": {"Np": 3.49, "Pu": 4.59}, "net_spin_moment_μB_per_formula_unit": 8.72}, "without_it_on_the_same_k_points": {"sizes_of_spin_moments_μB": {"Np": 3.63, "Pu": 4.77}, "net_spin_moment_μB_per_formula_unit": 9.0}, "list_of_orders": null}, "ground_state": {"method": "r²SCAN+rVV10", "program": "dft", "energy_above_hull_meV_per_atom": 0}, "notes_on_the_results": {"notes": ["A run with spin–orbit coupling can settle in several states, so it was started both afresh and from the saved density of a run without the coupling. The start from the density gives the values with the coupling, since it ended 8 meV per Np or Pu atom below the fresh start, which had a gap of 0.40 eV. These starts can't rule out a still lower state. Each run that read the density was on the DFT code, and its time includes a repeat of the run that saved it.", "The magnetic order is undecided, since the lowest states are too close to rank with confidence. One of them has opposed spins and no net moment, and the values are for another.", "This is the lowest state found from 12 collinear starts. With the full k-points, and relaxed only where that promised a gain, the best other state lies 0.1 meV per Np or Pu atom higher.", "The runs that ranked the magnetic orders may have filled the f orbitals differently, so the energies of the first, rougher runs aren't listed."]}}